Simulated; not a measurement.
{"formula": "BaFeP", "space_group": "P4/nmm", "property": "orbital make-up of the electronic states", "method": {"name": "r²SCAN+rVV10, with Löwdin's projections of the states", "program": "our DFT code", "known_error": "In our tests on 61 crystals, our DFT code and VASP agreed within 0.05 eV on a centre and 1 point on a share nine times in ten, but another choice of orbitals often changes a share by 10 to 60% of itself, and typically moves a centre by 0.1 eV, or by 0.3 for an early metal's d and 0.7 for a metal's p."}, "notes": ["Our DFT code projects the states on free atoms' orbitals, made orthogonal by Löwdin's method, and our own script averages over energy, so counts and shares are approximate.", "A shell's centre is the mean energy of the middle 80% of its filled states, over all its element's atoms, and its marks are the means around their 10% and 90% points. Its count includes its share of the bonds, so a formally empty shell has one too.", "Energies are from the Fermi level, and states are counted down to −12 eV, or −17 for Ba 5p and P 3p. A shell may have gaps between its marks, so its centre is a mean and needn't be a level. Weight in a distant band can pull a mark far out, and the centre too.", "Densities of states are of both spins, and are converged to about 5%, except beside narrow peaks and in dips. Those at the Fermi level are averaged over about 0.1 eV, so beside a steep edge they take in its tail.", "The rest of the states lies in shells that aren't named, such as most elements' outer s, or in no orbital, as between the atoms. Most metals' empty p shells aren't projected on, so their neighbours' counts and shares take in part of that weight.", "The empty d shell of Ba is projected on for the shares, and not for the counts.", "The d shell of Ba is wide enough to take in part of the neighbours' states, so its weight at the Fermi level can be too high.", "These states are calculated without spin–orbit coupling, which would split Ba 5p.", "The remaining notes are on the crystal's structure and ground state.", "r²SCAN puts the magnetic metals Cr, Fe and Co too low in energy beside many of their compounds, so one that has been made can seem unstable, most of all where that element is among its competing phases.", "In square sheets of Fe in tetrahedra, r²SCAN gives moments that are too large, and often a gap. Real crystals with such sheets are mostly metals, with smaller moments or, as in FeSe and LiFeAs, no magnetic order.", "r²SCAN+rVV10 can give a metal moments that are too large, or that the real one lacks, and can choose the wrong order."], "caution": "The crystal's structure or ground state is in some doubt; see the notes after the results.", "values": {"filled_shells": {"Ba 5p": {"electrons_per_atom": 6.0, "centre_eV": -14.22, "lower_mark_eV": -14.7, "upper_mark_eV": -13.4}, "Fe 3d": {"electrons_per_atom": 6.8, "centre_eV": -2.81, "lower_mark_eV": -4.9, "upper_mark_eV": -0.8}, "P 3p": {"electrons_per_atom": 4.3, "centre_eV": -3.92, "lower_mark_eV": -5.8, "upper_mark_eV": -1.6}}, "states_at_the_fermi_level_per_eV_per_atom": 0.59, "mean_states_per_eV_per_atom_in_ranges_from_the_fermi_level": {"−1.5 to 0 eV": 0.72, "−0.3 to 0 eV": 0.54, "0 to 0.3 eV": 0.7, "0 to 1.5 eV": 0.88}, "shares_at_the_fermi_level_percent": {"Fe 3d": 42, "Ba 5d": 40, "P 3p": 6, "the rest": 12}, "states_at_the_fermi_level_per_eV_per_atom_of_its_element": {"Ba 5d": 0.7, "Fe 3d": 0.75, "P 3p": 0.11}}, "structure": {"origin_choice": 2, "cell": {"a": 3.913, "c": 10.046}, "sites": [["Ba", "2c", 0.25, 0.25, 0.2893], ["Fe", "2a", 0.75, 0.25, 0], ["P", "2c", 0.25, 0.25, 0.8763]], "relaxed_in": "r²SCAN+rVV10", "starting_structure": "a calculated one from the Alexandria database"}, "ground_state": {"method": "r²SCAN+rVV10", "program": "our DFT code", "energy_above_hull_meV_per_atom": 130, "magnetic_order": "antiferromagnetic"}, "notes_on_the_results": {"notes": ["Within 1.5 eV of the Fermi level the density of states, per eV and atom and averaged over about 0.1 eV, is highest (1.46) at −1.25 eV. It stays above half of that from −1.43 to −1.07 eV. Within 1.5 eV of the Fermi level it is lowest (0.38) at −0.95 eV.", "The remaining notes are on the crystal's structure and ground state.", "In its magnetic order, a distortion strains the crystal by up to 1.2%, which is averaged out in the structure that is given."]}, "run_times": {"this_property": ["Our DFT code, r²SCAN+rVV10 single point with density of states, 2 runs (12 atoms, 196 k-points, 1,008-point k-mesh for the density of states, spin-polarised): 93 s to 1.7 min each on 16 vCPUs (AMD EPYC).", "Of these, the runs added for the analysis of the shells (methods run: r²SCAN+rVV10) used 28 vCPU-minutes.", "Of these, the runs added for the analysis of the Fermi level (methods run: r²SCAN+rVV10) used 25 vCPU-minutes.", "A calculation may also rest on runs that weren't added for it."]}}